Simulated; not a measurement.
{"step": "HCOOH* → HCOO* + H*", "covered_by": "(EtCp)*, 3 in the cell, or 1.7 a nm²", "abbreviations": {"EtCp": "ethylcyclopentadienyl, C7H9"}, "face": "Rh(211)", "about": "Part of a network of reactions for the thermal atomic layer deposition of Rh on itself. The slab was cut from the crystal at rev-vdW-DF2's lattice (a = 3.811 Å), and is 8.4 Å thick, with its lowest 50% of atoms held. It has (111) terraces three atoms wide, between (100) steps. In rev-vdW-DF2's tests of this slab with Cl, CO and an adatom, a finer k-mesh than the energies' moved an energy of adsorption by up to 0.02 eV (1.3%), a wider cell (where the site was the same) by 0.006 eV (0.4%), and more held layers by 0.03 eV (1.7%), where the percentages are of those energies' mean size. The clean slab has no moment in rev-vdW-DF2, but r²SCAN+rVV10 has a magnetic state that is 2 meV an atom lower, which isn't used.", "method": "Plane-wave PAW DFT in our DFT code. rev-vdW-DF2 made the structures and vibrations, from starts that learned potentials proposed, and r²SCAN+rVV10, optB88-vdW and RPBE are single points on those structures. optB88-vdW is close kin to rev-vdW-DF2, so their agreement shows little. RPBE has no dispersion, so it binds large fragments too weakly, to the slab and to each other. A star marks what is adsorbed. Energies are electronic, with no zero-point energy unless they say so. PET-MAD ran with D3 dispersion. The slab is Rh120, with its lowest 60 atoms held, in a cell of 1.78 nm² by 25 Å, with a dipole correction. Its k-mesh is 2×2 shifted for structures and 2×2 shifted for energies, which are extrapolated from a Gaussian smearing of 0.2 eV. Each energy had a search for lower electronic states. rev-vdW-DF2's also tested for a magnet, and the other methods have spin only where it found one. In a bond or a structure the slab's atoms are marked (s) and the layer's (l), and z is from the slab's highest atom under the layer alone. Atoms count as bonded within 1.22 times the sum of their covalent radii plus 0.1 Å, and hollows of different stacking aren't told apart. Wavenumbers are with the slab held still, so by the reduced mass the stretch of a bond to one of its atoms is too low, by up to about half where that atom is much the lighter. The layer is held still too, so the stretch of a heavy atom's bond to one of its light atoms can be several times too low. The layer's copies are spectators, and whatever the equation names is added to them. Every structure has that same count, which stay whole on the slab but are arranged anew, and its energy is taken against the layer alone, as its own search arranged it, which needn't be the lowest way. What is added can squeeze the spectators into the rest of a small cell, which can cost more than on a wide face at this coverage. Only a metal atom that is added, bare or in a complex, may bond to spectators, and not if one of its ligands is their like. Any other bond to one counts as another species, and so as another step. Whether such a layer would form, or last at a process's temperature, isn't tested here. Each reactant and product is at its lowest found, in a cell of its own with the whole layer.", "the_layer_alone_in_rev-vdW-DF2": {"copies_by_their_bonds": {"C to 1 Rh (×5)": 3}}, "search": "The learned potential PET-MAD began 18 scans and 40 guesses with the bonds half made, tried tops in 64 further arrangements of the spectators, and refined the lowest. DFT tried 3 of its lowest paths, and a lower one may exist. Moves between sites, of the spectators too, are taken to be faster than the step.", "known_errors": ["Against 15 barriers of small molecules on Ru, Rh, Ir and NiAl, derived from measurements (three are those of functionals that match molecular beams, one of them RPBE), the mean absolute error was 0.41 eV (46% of the mean size) in rev-vdW-DF2, 0.50 (55%) in r²SCAN+rVV10, 0.35 (39%) in optB88-vdW and 0.16 (18%) in RPBE. On average rev-vdW-DF2 put the 7 from the gas 0.56 eV (77%) too low, the 5 splittings on the surface 0.29 eV (31%) too low and the 3 recombinations 0.28 eV (22%) too high. In rev-vdW-DF2, 29 differences between them of over 0.2 eV (0.87 on average) were 58% off, and 86% had the right sign. So rev-vdW-DF2 missed our pass mark (0.2 eV and 25%, with differences under 50% off and 85% right in sign). RPBE met it. Trends between faces are barely tested. No measured case had a halogen, a precursor or a large ligand, or was on Mo or a silicide.", "That check is of clean faces. Among spectators only two values were checked, water's binding among O on Ru and CO's barrier to burning among O on Rh (with 0.44 of a layer, against the measured 0.5), and the mean absolute error was 0.18 eV (20% of the mean size) in rev-vdW-DF2, 0.33 (37%) in r²SCAN+rVV10, 0.18 (21%) in optB88-vdW and 0.27 (30%) in RPBE. These are too few for a pass.", "A lower arrangement may exist. A fragment that is no step's reactant has seldom had such a start.", "Of 161 random states and tops on covered faces, a search twice as long from another seed found one lower by over 0.1 eV for 29 (18%), by 1.12 eV at most, and only a higher one for 25. It found one for 1 of the 2 that had none.", "In 14 random cases with no spin in the narrower cells, VASP's r²SCAN+rVV10 gave the saddles' heights over their two ends within 0.008 eV of this program's on average (1.0% of their mean size), and 0.04 eV at worst."], "outcome": "The top is a saddle that was converged on DFT's forces, with a negative curvature along its mode. DFT relaxations from its two sides gave the structures before and after it. Those could stop at 0.05 eV/Å, so either may be a shelf and no true minimum.", "top_above_the_reactants_eV": {"covered": {"rev-vdW-DF2": 0.25, "r²SCAN+rVV10": 0.25, "optB88-vdW": 0.25, "RPBE": 0.33, "range": "0.08 eV, 30% of their mean size (0.00 eV without RPBE)"}, "clean": {"rev-vdW-DF2": 0.37, "r²SCAN+rVV10": 0.32, "optB88-vdW": 0.38, "RPBE": 0.57}}, "top_above_the_free_molecule_eV": {"covered": {"rev-vdW-DF2": -0.75, "r²SCAN+rVV10": -0.94, "optB88-vdW": -0.8, "RPBE": 0.08, "range": "1.02 eV, 159% of their mean size (0.19 eV without RPBE)", "signs": "differ, but only by RPBE's"}, "clean": {"rev-vdW-DF2": -0.63, "r²SCAN+rVV10": -0.87, "optB88-vdW": -0.65, "RPBE": 0.19}}, "top_above_the_products_eV": {"covered": {"rev-vdW-DF2": 1.16, "r²SCAN+rVV10": 1.28, "optB88-vdW": 1.16, "RPBE": 1.24, "range": "0.12 eV, 10% of their mean size (0.12 eV without RPBE)"}, "clean": {"rev-vdW-DF2": 1.2, "r²SCAN+rVV10": 1.29, "optB88-vdW": 1.21, "RPBE": 1.32}}, "reaction_energy_eV": {"covered": {"rev-vdW-DF2": -0.91, "r²SCAN+rVV10": -1.03, "optB88-vdW": -0.91, "RPBE": -0.91, "range": "0.12 eV, 13% of their mean size (0.12 eV without RPBE)", "signs": "agree"}, "clean": {"rev-vdW-DF2": -0.83, "r²SCAN+rVV10": -0.97, "optB88-vdW": -0.83, "RPBE": -0.75}}, "rise_of_the_top_from_the_clean_face_eV": {"rev-vdW-DF2": -0.12, "r²SCAN+rVV10": -0.07, "optB88-vdW": -0.16, "RPBE": -0.1, "range": "0.09 eV, 80% of their mean size (0.09 eV without RPBE)", "signs": "agree"}, "rates": {"about": "By transition-state theory, at kT/h over the highest in free energy of the top and the two sides, with no tunnelling, diffusion or count of equivalent paths. Where two fragments meet, a constant is per site, and is to be multiplied by both coverages. The adsorbate's atoms vibrate harmonically on a rigid slab, with imaginary modes and those under 50 cm⁻¹ raised to that, which understates the entropy of what is loosely bound. They leave out the layer's own vibrations and the entropy of its arrangements.", "°C": [200, 300, 400], "forward": {"rev-vdW-DF2_zero_point_change_to_the_top_eV": -0.19, "rev-vdW-DF2_prefactor_over_the_top_at_300_°C_per_s": "5.4e+12", "log10_rate_constant_per_s": {"rev-vdW-DF2": [12.0, 12.2, 12.3], "r²SCAN+rVV10": [12.0, 12.2, 12.3], "optB88-vdW": [12.0, 12.2, 12.3], "RPBE": [11.1, 11.5, 11.7], "range": [0.9, 0.7, 0.6], "range_without_RPBE": [0.0, 0.0, 0.0]}}, "backward": {"rev-vdW-DF2_zero_point_change_to_the_top_eV": -0.09, "rev-vdW-DF2_prefactor_over_the_top_at_300_°C_per_s": "1.8e+13", "log10_rate_constant_per_s": {"rev-vdW-DF2": [1.8, 3.9, 5.4], "r²SCAN+rVV10": [0.5, 2.8, 4.5], "optB88-vdW": [1.8, 3.9, 5.4], "RPBE": [0.9, 3.1, 4.7], "range": [1.3, 1.1, 0.9], "range_without_RPBE": [1.3, 1.1, 0.9]}}, "from_the_gas": {"about": "Of an ideal gas that is trapped at every collision, and then either leaves or takes this step, on 15 sites a nm². It assumes a free way to where the path begins, which may be a ready hole in the layer, so the real chance may be orders of magnitude lower.", "collisions_per_site_and_s_at_10_Pa": [12000.0, 11000.0, 10000.0], "log10_chance_per_collision_if_the_way_in_is_free": {"rev-vdW-DF2": [0.0, 0.0, 0.0], "r²SCAN+rVV10": [0.0, 0.0, 0.0], "optB88-vdW": [0.0, 0.0, 0.0], "RPBE": [-2.9, -2.9, -2.9], "range": [2.9, 2.9, 2.9], "range_without_RPBE": [0.0, 0.0, 0.0]}}}, "in_rev-vdW-DF2": {"apart": {"HCOOH*": "O to 1 Rh", "H*": "H to 2 Rh", "HCOO*": "O to 1 Rh (×2)"}, "along_the_path": {"before": {"eV_against_the_top_on_the_structures_mesh": -0.26, "parting_O4–H5_Å": 1.03, "bonded": "O to 1 Rh"}, "top": {"eV_against_the_top_on_the_structures_mesh": 0.0, "parting_O4–H5_Å": 1.43, "bonded": "O to 1 Rh; H to 1 Rh"}, "after": {"eV_against_the_top_on_the_structures_mesh": -0.43, "parting_O4–H5_Å": 2.88, "bonded": "O to 2 Rh; H to 3 Rh"}}, "at_the_top": {"bonds_to_the_slab_Å": {"O1–Rh(s)": [2.09], "H5–Rh(s)": [1.76]}, "own_bonds_Å": {"O1–C2": 1.27, "C2–H3": 1.11, "C2–O4": 1.26}, "bader_charge_e": -0.35, "bader_charges_e": {"O1": -1.1, "C2": 1.58, "H3": 0.05, "O4": -1.1, "H5": 0.23}, "work_function_eV": {"the_layer_alone": 3.95, "with_it": 3.94}, "wavenumbers_cm-1": "700i 56 71 88 267 282 351 604 638 794 970 1290 1322 1556 2885", "to_the_nearest_spectators_Å": ["O4–H(l) 2.90", "C2–H(l) 2.91", "O4–H(l) 2.92"], "structure_Å": "O1 0.00 0.00 2.03; C2 1.17 0.26 2.45; H3 1.29 0.22 3.55; O4 2.20 0.55 1.78; H5 1.99 0.52 0.37; Rh(s) -0.45 -0.03 -0.01; Rh(s) 1.73 0.46 -1.37; H(l) 2.12 3.44 1.59; H(l) -0.19 2.83 2.59; H(l) 4.80 -0.75 2.05"}}, "notes": ["Some of the clean face's values are from a cell of another width."], "doubts": ["The barrier to getting through the layer from the gas has no estimate here, and may be what limits this step."], "run_times": ["a search for a fragment's layers with the learned potential PET-MAD (280 atoms): 9,642 s on 16 vCPUs (AMD EPYC).", "anneals by molecular dynamics, and relaxations with a learned potential, and not DFT (168 atoms): 119 s on one shared H100.", "relaxations with a learned potential, and not DFT (168 atoms): 2 s on one shared H100.", "rev-vdW-DF2 relaxation of a slab in our DFT code, 4 runs (168 atoms): 383 to 603 s each on 16 vCPUs (AMD EPYC).", "rev-vdW-DF2 single point on a slab in our DFT code, with a search for lower electronic states, 4 runs (168 to 173 atoms): 90 to 859 s each on 16 vCPUs (AMD EPYC).", "a search for a fragment's poses with the learned potential PET-MAD (125 atoms): 779 s on 16 vCPUs (AMD EPYC).", "a search for a step's saddles with the learned potential PET-MAD, 2 runs (125 to 173 atoms): 1,520 to 2,617 s each on 16 vCPUs (AMD EPYC, Intel Xeon).", "a search for a fragment's poses among spectators with the learned potential PET-MAD (173 atoms): 971 s on 16 vCPUs (AMD EPYC).", "rev-vdW-DF2 search for a saddle and its ends in our DFT code, with the learned potential PET-MAD choosing the steps (173 atoms): 3,220 s on 16 vCPUs (AMD EPYC).", "r²SCAN+rVV10 single point on a slab in our DFT code, with a search for lower electronic states, 2 runs (168 to 173 atoms): 322 to 410 s each on 16 vCPUs (AMD EPYC, Intel Xeon).", "optB88-vdW single point on a slab in our DFT code, with a search for lower electronic states, 2 runs (168 to 173 atoms): 128 to 132 s each on 16 vCPUs (AMD EPYC, Intel Xeon).", "RPBE single point on a slab in our DFT code, with a search for lower electronic states, 2 runs (168 to 173 atoms): 90 to 163 s each on 16 vCPUs (AMD EPYC, Intel Xeon).", "rev-vdW-DF2 force constants of an adsorbate by finite differences in our DFT code (173 atoms): 2,298 s on 16 vCPUs (Intel Xeon)."]}